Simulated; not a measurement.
{"formula": "GdNpO4", "space_group": "P4/mmm", "property": "magnetic ground state among collinear orders", "method": {"name": "r²SCAN", "program": "dft", "known_error": "On compounds of Ce, Yb and the actinides in our tests, it told rightly whether a magnet has a net moment or is an antiferromagnet in 29 of 41, and gave moments to 30 of 43 that have no magnetic order."}, "notes": ["The moments are spins alone, and a site's is that within a sphere whose radius is about 0.4 of its atom's shortest bond.", "The values with spin–orbit coupling rest on a further run, with no atom moved and the spins started along c. All the others leave it out. A small change in an actinide's spin doesn't show that the coupling matters little.", "A partly filled 5f shell has several states in r²SCAN, and a calculation can end in one that is up to 0.1 eV per atom above the lowest, with another gap and another ranking of the magnetic orders.", "The moments on neptunium are the spins alone, without the orbital moment, which opposes the spin and is usually as large or larger. The real moments on neptunium, and their order, may be quite different, or they may vanish.", "r²SCAN puts the filled 5f levels of neptunium too high and the empty ones too low, so the real gap may be much wider than r²SCAN's, as it was by 1.5 to 2 eV in our tests of three dioxides.", "The ground state's two gaps alone don't show whether spin–orbit coupling has inverted the bands.", "With spin–orbit coupling a gap in r²SCAN is usually too narrow, unless the bands are inverted, so it needn't be nearer the real one than the gap without."], "caution": "Some of these results are doubtful; see the notes after them.", "structure": {"cell": {"a": 3.778, "c": 5.398}, "sites": [["Gd", "1a", 0, 0, 0], ["Np", "1d", 0.5, 0.5, 0.5], ["O", "4i", 0, 0.5, 0.2657]], "relaxed_in": "r²SCAN", "starting_structure": "a calculated one, made by putting other elements into a structure from the Materials Project or the Crystallography Open Database and relaxing it with the learned potential PET-OMat"}, "values": {"magnetic_order": "ferromagnetic", "kind_of_order_is_decided_in_this_method": false, "net_moment_μB_per_formula_unit": 9.0, "magnetisation_T": 1.36, "site_moments_μB": {"Gd": 6.87, "Np": 1.94, "O": -0.05}, "with_spin_orbit": {"sizes_of_spin_moments_μB": {"Gd": 6.84, "Np": 1.81}, "net_spin_moment_μB_per_formula_unit": 8.85}, "without_it_on_the_same_k_points": {"sizes_of_spin_moments_μB": {"Gd": 6.87, "Np": 1.94}, "net_spin_moment_μB_per_formula_unit": 9.0}, "list_of_orders": [{"order": "parallel spins", "energy_meV_per_magnetic_atom": 0}, {"order": "spins opposed in none of the Np–Np pairs at 3.78 Å, none at 5.40 Å, all of the Gd–Gd pairs at 3.78 Å and half of the Gd–Np pairs at 3.80 Å", "energy_meV_per_magnetic_atom": 0.2}, {"order": "spins opposed in none of the Np–Np pairs at 3.78 Å, all at 5.40 Å, all of the Gd–Gd pairs at 3.78 Å and half of the Gd–Np pairs at 3.80 Å", "energy_meV_per_magnetic_atom": 0.3}, {"order": "Gd opposed to Np (spins opposed in none of the Np–Np pairs at 3.78 Å, none at 5.40 Å, none of the Gd–Gd pairs at 3.78 Å and all of the Gd–Np pairs at 3.80 Å)", "energy_meV_per_magnetic_atom": 2.4}, {"order": "spins opposed in all of the Np–Np pairs at 3.78 Å, none at 5.40 Å, all of the Gd–Gd pairs at 3.78 Å and half of the Gd–Np pairs at 3.80 Å", "energy_meV_per_magnetic_atom": 37}]}, "ground_state": {"method": "r²SCAN", "program": "dft", "energy_above_hull_meV_per_atom": 34}, "notes_on_the_results": {"notes": ["By their coarse meshes of k-points, the list's energies can be several meV off.", "The crystal lies 34 meV per atom above another structure of this formula, one built by analogy with a form of GdPaO₄, in space group Fddd.", "The magnetic order is undecided, since the lowest states are too close to rank with confidence. One of them has a net moment of 2.0 μB per formula unit, and the values are for another.", "This is the lowest state found from 11 collinear starts. The list's distances and energies, per Gd or Np atom, are from rougher runs with fewer k-points, on the structure relaxed from parallel spins. With the full k-points, and relaxed only where that promised a gain, the best other state lies 0.3 meV per Gd or Np atom higher. In the rougher runs, an opposed order at +0.3 meV per Gd or Np atom has a gap in r²SCAN that is 0.07 eV wider than parallel spins'. The list leaves out further states, from +1.4 up."]}}